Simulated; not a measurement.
{"formula": "Si2(CN2)N2", "space_group": "Aea2", "property": "point defect", "of": {"defect": "interstitial H"}, "method": {"name": "r²SCAN supercell at one k-point, searched from several starting structures in PBEsol, corrected for its size, and set against HSE06's band edges, with the energies of the states that are stable or nearly so from a larger supercell of 168 atoms", "program": "VASP 6.6.1, with our DFT code for the band edges and the permittivity, and pydefect 0.10.1 for the correction", "known_error": "Hydrogen's levels were 0.07 eV from measured ones on average in eight semiconductors, though in wide gaps it came out deep where a shallow state is also seen; formation energies were 0.5 eV off for Schottky and Frenkel pairs, nearly all in halides, and a like calculation of neutral oxygen vacancies was 0.8 eV off; those tests had no larger supercell."}, "notes": ["Charges from +1 to −1 were calculated, in a supercell of 84 atoms whose images lie 10.9 Å apart. There, at one mean-value k-point, away from Γ, VASP relaxed 17 defect structures with PBEsol, and then, with r²SCAN, the best at each charge that the defect held. A relaxation stops, often at its first step in the second functional, once it is predicted to gain under 4 meV more in the first or 8 meV in the second, and that gain is counted. One that runs out of steps may have up to 50 meV left. The size correction (after Kumagai and Oba) uses a static permittivity of 4.9 to 8.8 by axis.", "Only its likeliest places were calculated, so a lower one may have been missed. Only the nearest neighbours are listed, so longer bonds may be left out. HSE06 often makes so wide a gap too narrow, by a few tenths of an eV or, in the widest, by over 2 eV, so levels may lie further from one edge or both than is given, and one just inside the true gap may be missed. The edges' error also passes into the formation energies of charged states, and of those with a shallow or localised carrier.", "The remaining notes are on the crystal's structure and ground state.", "The gap in r²SCAN is typically 20 to 30% too narrow, by our tests."], "structure": {"cell": {"a": 5.469, "b": 13.925, "c": 4.85}, "sites": [["Si", "8b", 0.0971, 0.2023, 0], ["C", "4a", 0, 0, 0.0489], ["N", "8b", 0.0286, 0.0856, 0.0551], ["N", "8b", 0.1257, 0.2281, 0.6543]], "relaxed_in": "r²SCAN", "starting_structure": "a calculated one from the Materials Project"}, "values": {"host_band_gap_eV": 5.77, "stable_charges": [1, -1], "transition_levels": [{"charges": "+1/-1", "above_valence_band_eV": 2.77, "below_conduction_band_eV": 3.01}], "formation_energy_with_fermi_level_at_valence_band_top_eV": {"+1": -0.96, "-1": 4.57}, "formation_energy_with_fermi_level_in_mid_gap_eV": 1.68, "growth_for_these_energies": {"favours_the_defect": "most", "chemical_potentials_from_elements_at_0_K_eV": {"H": -0.71}, "in_equilibrium_with": ["H₂ gas at 1000 K and 1 bar"]}}, "ground_state": {"method": "r²SCAN", "program": "our DFT code", "energy_above_hull_meV_per_atom": 85, "magnetic_order": "none"}, "notes_on_the_results": {"notes": ["Aligned by the mean electrostatic potential, HSE06's valence-band top lies 0.60 eV below r²SCAN's, and its conduction-band bottom 0.24 eV above r²SCAN's, whose gap is 4.93 eV with the supercell's settings. Unless it is said below, a deep level stays put while those edges move, so its depth changes by that edge's shift.", "With r²SCAN, VASP also relaxed the states that are stable or nearly so in a larger supercell, of 168 atoms whose images lie 13.9 Å apart, and corrected them likewise. That changed their energies by +0.04 eV at +1, +0.01 eV at 0, +0.01 eV at 0 with the hole trapped and +0.01 eV at −1. The results include those changes, while the structures, the relaxation that follows a capture and any other state's energy are the first cell's. Counting from the valence-band top, the first cell alone gave (+1/−1) at 2.78 eV.", "The level (+1/−1) takes more than one electron at once (negative U), and there the charge 0 lies 0.20 eV higher with its hole self-trapped (and its self-interaction taken out).", "At a charge of +1, it has 1 N at 1.04 Å. At a charge of −1, it has 1 C at 1.11 Å.", "The following capture's numbers are only for information, and aren't settled, since one of its two states is never stable. At a charge of 0 the defect can capture an electron from the conduction-band bottom, which frees 3.20 eV. The atoms then move, by 1.1 amu^½ Å in mass-weighted distance, and give 0.89 eV to phonons, so the emission peaks at 2.31 eV. Of that relaxation, 0.27 eV is the correction for the cell's size, mostly for the ions' polarisation beyond it. The motion and its forces are only those within the cell. By the forces that set off that motion, the phonons' mean energy is 117 meV, and so the Huang–Rhys factor is 7.6. That makes the band 0.76 eV wide at half its height in the cold, and 0.77 eV at 300 K. The two states' parabolas cross 1.5 eV up, which is the classical barrier to capture without light. Any error in HSE06's gap passes into these energies. This capture is at the level (0/−1), 2.57 eV above the valence-band top and 3.20 eV below the conduction-band bottom. That isn't among the levels above, since the state at a charge of 0 misses being stable by 0.20 eV where it comes nearest. In that state the hole traps itself. 55% of its orbital is on one N, with 17% on another N and 15% on one H nearby. The first N's bond to C, of 1.31 Å, shortens by 0.02 Å, and its bond to Si, of 1.64 Å, lengthens by 0.06 Å. The angle between those two bonds opens from 139° to 153°.", "With the Fermi level at the valence-band top, the formation energy is 2.00 eV at a charge of 0. By these runs that charge is never stable.", "H₂ is taken as no richer than at 1000 K and 1 bar, and all else is at 0 K. With the Fermi level less than 0.96 eV above the valence-band top, or less than 1.20 eV below the conduction-band bottom, its energy is below zero, so it would form until it had pushed the Fermi level back."]}, "run_times": {"this_property": ["Our DFT code, r²SCAN single point (14 atoms, 75 k-points): 8 s on 4 vCPUs (AMD EPYC).", "Our DFT code, HSE06 single point with band energies (14 atoms, 36 k-points, bands at 5 k-points): 26 s on 16 vCPUs (AMD EPYC).", "Our DFT code, r²SCAN single point with band energies (14 atoms, 144 k-points, bands at 4 k-points): 12 s on 4 vCPUs (AMD EPYC).", "Our DFT code, r²SCAN DFPT Γ-point phonons, permittivity and Born charges with their ground state (14 atoms, 75 k-points, 75-point k-mesh for the density and further k-points of its own for the field's response): 12 s on 16 vCPUs (AMD EPYC).", "pydefect, finite-size charge corrections, 28 runs: 1 to 3 s each on 4 vCPUs, summing to 61 s.", "Its runs, timed or not, include those on the perfect crystal, and any on an element, but not those behind its hull of competing phases."]}}